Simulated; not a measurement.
{"material": "amorphous SiO₂/largely crystalline HfO₂ with an oxide layer of 75% Sr and 25% La", "family": "dipole layers between amorphous silica and largely crystalline hafnia", "design": {"dopant": "La", "codopant": "Sr", "share": 75}, "added_cations_1e14_per_cm2": {"La": 1.81, "Sr": 5.44}, "method": "Learned potentials made this structure. NEP89 quenched the two films, and PET-MAD relaxed them, and then, with every mass set to 25 u, melted the middle of the stack at 5000 K, held it at 3200 K for 4.5 ps, cooled it to 1400 K in 9 ps and then to 100 K, and relaxed it. r²SCAN at 500 eV (PAW, Γ point, dipole correction) then relaxed it for up to 12 steps, towards 0.12 eV/Å. Atoms tagged 0 stayed where the potentials put them, and those tagged 2 moved as one body. The undoped stacks' and crystalline oxides' values were calculated beforehand in the DFT code, with the same PAW files. A threshold shift is the vacuum step of a blank, which is the same stack with a layer of HfO₂, less this stack's.", "check_against_measurements": "This method missed its check: for six elements, differences between mean shifts were 0.32 V off, where 0.25 was allowed and predicting no change gives 0.44. That supports a large change's direction, and not its size. The other quantities are unchecked. Measured with Sr alone, in other stacks: the most negative of five caps of unknown dose (Kirsch et al., Applied Physics Letters, 2008), whose shifts were 0.25 to 0.6 V in size (Sivasubramani et al., VLSI Symposium 2007).", "limits": "There is no silicon channel, gate metal or fixed charge, and the layer was put at the interface by hand. The potentials have no explicit long-range electrostatics. PET-MAD's energies favour large dipoles more than r²SCAN's do, so it probably exaggerates differences between layers. The slab's free faces can set its gap. The melt's height is fixed by an assumed volume for each oxide, which the added thickness mostly repeats.", "note": "This is one small glass. Its step scatters from glass to glass by 0.6 to 1.2 V, depending on the layer, so only the mean of many is a prediction. A state's shares are as the DFT code divides it among the atoms, and another division would give other shares.", "zero_of_the_shifts": "The blank only adds HfO₂ to HfO₂, which should shift nothing, yet its vacuum step lies 0.26 ± 0.05 V from that of the stack with no layer, for an unknown cause. So the zero of these shifts is unsure by about that much, and those from the blank were mostly more negative than the measured ones.", "threshold_shift_of_all_cells_V": {"mean": -1.017, "standard_error": 0.077, "cells": 128, "mean_from_the_stack_with_no_layer": -0.752}, "r2SCAN": {"vacuum_step_hafnia_less_silica_eV": -2.095, "slab_gap_eV": 3.012, "highest_filled_state_shares": {"Si": 0.05, "O": 0.94, "Hf": 0.0, "Sr": 0.01, "La": 0.0}, "lowest_empty_state_shares": {"Si": 0.0, "O": 0.39, "Hf": 0.61, "Sr": 0.0, "La": 0.0}, "threshold_shift_V": 0.073, "largest_force_left_eV_per_angstrom": 0.309, "dopants": {"La": {"effective_coordination_number": 5.32, "oxygen_bond_angstrom": 2.431, "share_of_its_oxygens_on_Si": 0.64, "share_of_its_oxygens_on_Hf": 0.73}, "Sr": {"effective_coordination_number": 5.37, "oxygen_bond_angstrom": 2.529, "share_of_its_oxygens_on_Si": 0.5, "share_of_its_oxygens_on_Hf": 0.72}}, "Si_O_Si_bridges": 39, "oxygens_on_one_Si": 19, "O_O_bonds": 0}, "structure_from_the_learned_potentials": {"cell_angstrom": [10.5, 10.5, 29.0], "elements": "Si O Si O Si O Si Si O O O Si O Si O O O Si O O O O Si O Si O O O O Si O O O O O O Si Si Si Si Si O O O O O Si O O O O O O O O O Si O O O Si Si O O O Si O Si O O Si Si O O Hf Hf O O Hf O Hf O O O O Hf Hf O Hf O Hf O O Hf O O O O O Hf O Hf O O O O Hf O O O O Hf O O Hf O O Hf Hf O O Hf O Hf Hf O Hf O O O Hf O O O Hf O O O O O O Hf Hf O O O Sr Sr O La O Sr La Sr O Sr O O O Sr O", "tags": "01010000111111011111110110011001001011101000011110000010000101001101001012122112212112211222111221112121111122121111221112221212122122122212122211111111111111111", "positions_angstrom": [[3.743, 9.258, 7.147], [6.765, 2.264, 12.065], [0.996, 9.025, 6.305], [4.429, 0.88, 10.49], [5.669, 6.847, 7.313], [3.729, 0.395, 7.36], [1.188, 6.043, 5.986], [9.689, 3.949, 5.754], [8.785, 6.223, 13.118], [6.153, 6.805, 12.664], [7.454, 4.794, 11.351], [8.732, 1.454, 9.173], [1.487, 7.596, 10.218], [1.431, 3.604, 10.534], [6.398, 7.084, 8.738], [5.216, 7.221, 17.234], [6.457, 9.53, 17.888], [7.53, 6.26, 12.039], [0.152, 4.4, 9.761], [9.116, 0.366, 10.333], [8.626, 3.556, 17.558], [5.581, 4.205, 13.499], [3.985, 4.706, 6.107], [0.488, 2.081, 10.741], [5.341, 3.086, 12.427], [5.349, 4.508, 5.181], [6.988, 3.467, 7.015], [8.406, 2.808, 10.001], [4.225, 7.19, 14.361], [10.188, 5.199, 8.42], [9.614, 4.097, 7.382], [0.121, 10.437, 12.399], [8.946, 6.193, 8.704], [3.477, 3.138, 6.346], [4.852, 3.488, 10.921], [4.702, 2.614, 8.427], [7.406, 2.502, 17.401], [5.764, 8.66, 16.652], [4.167, 2.387, 9.937], [4.295, 1.884, 7.043], [7.945, 3.253, 11.483], [2.595, 9.152, 5.998], [4.532, 5.652, 7.358], [8.241, 4.316, 5.049], [0.747, 9.041, 7.916], [2.588, 2.697, 9.832], [2.144, 6.46, 11.228], [8.145, 8.915, 8.854], [1.411, 3.728, 12.254], [8.18, 1.117, 6.011], [0.695, 7.567, 5.639], [9.844, 1.242, 8.02], [0.072, 10.287, 5.817], [0.232, 5.026, 5.168], [1.407, 10.15, 10.166], [2.716, 5.594, 5.582], [6.854, 4.629, 5.864], [5.634, 1.477, 6.23], [7.288, 1.22, 8.422], [4.097, 2.168, 13.026], [9.772, 1.103, 6.369], [0.168, 0.533, 10.893], [5.046, 8.304, 6.81], [3.22, 8.6, 8.54], [7.922, 7.341, 10.878], [7.962, 7.406, 9.197], [6.85, 6.189, 6.373], [1.71, 8.831, 9.203], [0.929, 5.877, 7.597], [10.278, 2.436, 5.57], [4.703, 7.544, 12.84], [7.044, 1.832, 6.926], [4.667, 8.28, 20.232], [3.058, 3.078, 21.938], [9.16, 3.109, 19.495], [1.809, 6.57, 23.525], [5.912, 4.824, 23.948], [3.148, 4.137, 15.518], [0.256, 10.183, 19.855], [0.662, 4.821, 23.951], [1.81, 3.072, 23.524], [3.162, 6.252, 18.647], [8.307, 3.072, 21.939], [9.331, 4.898, 20.289], [0.348, 6.426, 18.652], [9.721, 8.32, 22.42], [7.059, 3.072, 23.525], [2.074, 9.002, 13.827], [5.205, 3.056, 19.251], [0.665, 8.321, 23.945], [4.472, 8.324, 22.42], [5.586, 10.074, 22.135], [4.905, 4.786, 20.211], [2.523, 3.178, 13.982], [1.515, 8.599, 19.443], [0.664, 1.323, 23.948], [8.306, 6.575, 21.938], [10.001, 10.082, 18.036], [2.356, 5.075, 10.488], [2.864, 8.346, 15.453], [3.105, 4.826, 23.897], [5.106, 6.654, 19.232], [0.335, 6.569, 22.135], [1.833, 1.435, 14.256], [1.796, 0.893, 19.906], [4.794, 1.372, 20.221], [8.883, 6.736, 19.465], [1.005, 6.387, 12.444], [0.337, 3.073, 22.134], [3.056, 10.072, 21.937], [9.5, 8.446, 20.34], [9.722, 4.82, 22.422], [3.361, 3.09, 18.565], [2.013, 9.376, 16.956], [0.511, 8.183, 17.518], [7.867, 1.221, 16.526], [8.356, 1.326, 23.896], [1.808, 10.071, 23.522], [8.337, 9.653, 16.735], [8.955, 7.828, 17.616], [5.947, 3.217, 17.244], [9.722, 1.323, 22.421], [5.914, 1.322, 23.95], [7.058, 6.573, 23.524], [2.026, 2.893, 19.972], [3.106, 8.322, 23.895], [1.894, 6.573, 20.05], [3.106, 1.324, 23.89], [7.038, 6.329, 19.137], [8.353, 4.824, 23.893], [4.472, 4.824, 22.421], [0.466, 3.068, 18.749], [8.357, 8.323, 23.897], [8.306, 10.074, 21.939], [10.333, 4.776, 13.066], [5.585, 3.073, 22.136], [3.056, 6.573, 21.938], [5.914, 8.325, 23.947], [7.232, 2.146, 19.059], [0.333, 10.072, 22.135], [4.871, 9.113, 12.441], [4.474, 1.322, 22.419], [7.06, 10.073, 23.526], [5.585, 6.575, 22.133], [1.179, 7.149, 15.886], [9.528, 1.261, 20.34], [3.517, 10.046, 18.781], [6.903, 10.389, 20.045], [9.638, 9.637, 15.24], [3.052, 0.128, 12.401], [7.007, 8.594, 15.62], [9.961, 1.482, 14.414], [10.371, 8.36, 13.53], [6.434, 9.885, 10.395], [4.468, 9.448, 16.122], [1.367, 4.711, 16.986], [9.128, 3.228, 12.604], [1.598, 4.749, 20.533], [3.555, 6.993, 11.807], [5.28, 5.17, 15.552], [0.469, 4.01, 14.7]]}, "structure_after_r2SCAN": {"cell_angstrom": [10.5, 10.5, 29.0], "elements": "Si O Si O Si O Si Si O O O Si O Si O O O Si O O O O Si O Si O O O O Si O O O O O O Si Si Si Si Si O O O O O Si O O O O O O O O O Si O O O Si Si O O O Si O Si O O Si Si O O Hf Hf O O Hf O Hf O O O O Hf Hf O Hf O Hf O O Hf O O O O O Hf O Hf O O O O Hf O O O O Hf O O Hf O O Hf Hf O O Hf O Hf Hf O Hf O O O Hf O O O Hf O O O O O O Hf Hf O O O Sr Sr O La O Sr La Sr O Sr O O O Sr O", "tags": "01010000111111011111110110011001001011101000011110000010000101001101001012122112212112211222111221112121111122121111221112221212122122122212122211111111111111111", "positions_angstrom": [[3.743, 9.258, 7.147], [6.842, 2.323, 11.93], [0.996, 9.025, 6.305], [4.492, 0.98, 10.561], [5.669, 6.847, 7.313], [3.729, 0.395, 7.36], [1.188, 6.043, 5.986], [9.689, 3.949, 5.754], [8.866, 6.282, 12.968], [6.222, 6.812, 12.496], [7.59, 4.865, 11.161], [8.741, 1.441, 9.16], [1.447, 7.596, 10.158], [1.454, 3.607, 10.457], [6.398, 7.084, 8.738], [4.68, 7.807, 16.677], [6.031, 10.025, 17.243], [7.618, 6.312, 11.882], [0.144, 4.457, 9.79], [9.148, 0.353, 10.313], [8.22, 3.91, 17.051], [5.957, 4.309, 13.388], [3.985, 4.706, 6.107], [0.478, 2.141, 10.608], [5.495, 3.209, 12.368], [5.349, 4.508, 5.181], [6.988, 3.467, 7.015], [8.475, 2.836, 9.906], [4.225, 7.245, 14.036], [10.188, 5.199, 8.42], [9.614, 4.097, 7.382], [0.165, 10.637, 12.394], [8.946, 6.193, 8.704], [3.477, 3.138, 6.346], [4.877, 3.601, 10.9], [4.702, 2.614, 8.427], [7.084, 2.758, 16.906], [5.408, 9.152, 15.993], [4.204, 2.456, 9.952], [4.295, 1.884, 7.043], [8.026, 3.311, 11.371], [2.595, 9.152, 5.998], [4.532, 5.652, 7.358], [8.241, 4.316, 5.049], [0.747, 9.041, 7.916], [2.619, 2.683, 9.802], [2.216, 6.453, 11.067], [8.161, 8.926, 8.651], [1.484, 3.715, 12.171], [8.18, 1.117, 6.011], [0.695, 7.567, 5.639], [9.844, 1.242, 8.02], [0.072, 10.287, 5.817], [0.232, 5.026, 5.168], [1.421, 10.158, 10.175], [2.716, 5.594, 5.582], [6.854, 4.629, 5.864], [5.634, 1.477, 6.23], [7.288, 1.22, 8.422], [4.244, 2.396, 13.083], [9.772, 1.103, 6.369], [0.21, 0.604, 10.849], [5.046, 8.304, 6.81], [3.22, 8.6, 8.54], [8.011, 7.462, 10.786], [7.989, 7.446, 9.099], [6.85, 6.189, 6.373], [1.714, 8.862, 9.195], [0.929, 5.877, 7.597], [10.278, 2.436, 5.57], [4.773, 7.572, 12.543], [7.044, 1.832, 6.926], [4.447, 8.698, 19.714], [2.735, 3.47, 21.414], [8.831, 3.478, 18.956], [1.486, 6.962, 23.001], [5.59, 5.216, 23.425], [3.221, 4.609, 15.236], [-0.093, 10.535, 19.33], [0.34, 5.212, 23.427], [1.487, 3.464, 23.001], [2.806, 6.671, 18.172], [7.985, 3.463, 21.415], [8.968, 5.266, 19.761], [-0.017, 6.84, 18.126], [9.398, 8.712, 21.897], [6.737, 3.464, 23.001], [2.088, 8.936, 13.483], [4.891, 3.404, 18.751], [0.342, 8.712, 23.421], [4.149, 8.716, 21.896], [5.264, 10.466, 21.611], [4.621, 5.179, 19.67], [2.608, 3.356, 13.913], [1.178, 8.981, 19.074], [0.342, 1.714, 23.424], [7.984, 6.967, 21.414], [9.727, 10.467, 17.496], [2.39, 5.059, 10.344], [2.799, 8.264, 15.151], [2.783, 5.217, 23.373], [4.743, 7.064, 18.691], [0.012, 6.96, 21.611], [1.983, 1.612, 14.345], [1.446, 1.268, 19.393], [4.474, 1.732, 19.722], [8.52, 7.11, 18.956], [1.143, 6.366, 12.336], [0.014, 3.464, 21.611], [2.733, 10.463, 21.413], [9.101, 8.838, 19.827], [9.399, 5.212, 21.898], [3.028, 3.472, 18.117], [1.908, 9.407, 16.573], [0.162, 8.521, 16.853], [7.652, 1.506, 16.045], [8.034, 1.718, 23.372], [1.485, 10.462, 22.998], [8.042, 9.929, 16.236], [8.54, 8.228, 17.23], [5.594, 3.41, 16.763], [9.399, 1.715, 21.897], [5.591, 1.714, 23.426], [6.735, 6.965, 23.0], [1.668, 3.254, 19.495], [2.784, 8.714, 23.371], [1.495, 6.976, 19.56], [2.783, 1.716, 23.366], [6.661, 6.733, 18.478], [8.031, 5.215, 23.369], [4.149, 5.215, 21.898], [0.139, 3.436, 18.228], [8.034, 8.715, 23.373], [7.983, 10.466, 21.416], [10.396, 4.821, 12.928], [5.263, 3.465, 21.612], [2.734, 6.965, 21.414], [5.592, 8.717, 23.424], [6.926, 2.431, 18.569], [0.01, 10.463, 21.611], [4.984, 9.125, 12.158], [4.151, 1.714, 21.895], [6.737, 10.464, 23.002], [5.263, 6.966, 21.61], [0.911, 7.297, 15.401], [9.219, 1.654, 19.829], [3.176, 10.423, 18.369], [6.558, 10.658, 19.51], [9.606, 9.552, 15.05], [3.31, 0.241, 12.576], [6.731, 8.89, 15.092], [10.114, 1.616, 14.337], [10.41, 8.381, 13.143], [6.382, 9.876, 10.166], [4.182, 9.832, 15.192], [1.333, 5.056, 16.661], [9.194, 3.29, 12.506], [1.237, 5.127, 20.008], [3.678, 6.978, 11.497], [5.475, 5.507, 15.237], [0.511, 4.088, 14.572]]}, "run_times": ["melt and quench of 2 cells with the learned potential PET-MAD, 64 runs (161 atoms): 2,054 to 5,359 s each on 4 vCPUs (AMD EPYC, Intel Xeon).", "r²SCAN relaxation, 128 runs (161 atoms): 134 to 1,491 s each on 16 vCPUs (AMD EPYC, Intel Xeon).", "HSE06 single point, 4 runs (161 atoms): 350 to 534 s each on 16 vCPUs (AMD EPYC)."]}